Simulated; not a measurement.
{"formula": "Eu2UF8", "space_group": "I4/mmm", "property": "magnetic ground state among collinear orders", "method": {"name": "r²SCAN+U (U = 1 eV on uranium)", "program": "dft", "known_error": "On oxides and halides of Ce and uranium we have tested it on only two measured magnets, which are too few to give its error."}, "notes": ["The moments are spins alone, and a site's is that within a sphere whose radius is about 0.4 of its atom's shortest bond.", "The values with spin–orbit coupling rest on a further run, with no atom moved and the spins started along c. All the others leave it out. A small change in an actinide's spin doesn't show that the coupling matters little.", "The polarisation is averaged over about 0.1 eV.", "Eu's filled 4f levels lie too high, and can add states of one spin at the Fermi level, so the polarisation may be far too large.", "r²SCAN puts Eu's filled 4f levels too high, which narrows the gap of a compound of divalent Eu or closes it, and its volume can be 5% too small.", "The moments on uranium are the spins alone, without the orbital moment, which opposes the spin and is usually as large or larger. The real moments on uranium, and their order, may be quite different, or they may vanish."], "caution": "Some of these results are doubtful; see the notes after them.", "values": {"magnetic_order": "ferromagnetic", "kind_of_order_is_decided_in_this_method": false, "net_moment_μB_per_formula_unit": 16.0, "magnetisation_T": 1.0, "site_moments_μB": {"Eu": 6.51, "U": 2.28}, "spin_polarisation_at_fermi_level_percent": 100, "whole_band_gap_of_the_insulating_spin_eV": 7.77, "with_spin_orbit": {"sizes_of_spin_moments_μB": {"Eu": 6.5, "U": 2.16}, "net_spin_moment_μB_per_formula_unit": 15.85}, "without_it_on_the_same_k_points": {"sizes_of_spin_moments_μB": {"Eu": 6.51, "U": 2.28}, "net_spin_moment_μB_per_formula_unit": 16.0}, "list_of_orders": [{"order": "parallel spins", "energy_meV_per_magnetic_atom": 0}, {"order": "spins opposed in none of the U–U pairs at 5.78 Å, all at 6.95 Å, all of the Eu–Eu pairs at 5.62 Å and half of the Eu–U pairs at 4.03 Å", "energy_meV_per_magnetic_atom": 1.1}, {"order": "spins opposed in half of the U–U pairs at 5.78 Å, half at 6.95 Å, half of the Eu–Eu pairs at 5.62 Å and 1/4 of the Eu–U pairs at 4.03 Å", "energy_meV_per_magnetic_atom": 1.8}, {"order": "Eu opposed to U (spins opposed in none of the U–U pairs at 5.78 Å, none at 6.95 Å, none of the Eu–Eu pairs at 5.62 Å and all of the Eu–U pairs at 4.03 Å)", "energy_meV_per_magnetic_atom": 2.3}, {"order": "spins opposed in all of the U–U pairs at 5.78 Å, half at 6.95 Å, all of the Eu–Eu pairs at 5.62 Å and half of the Eu–U pairs at 4.03 Å", "energy_meV_per_magnetic_atom": 2.5}]}, "structure": {"cell": {"a": 5.761, "c": 11.27}, "sites": [["Eu", "4d", 0, 0.5, 0.25], ["U", "2a", 0, 0, 0], ["F", "16m", 0.2306, 0.2306, 0.1295]], "relaxed_in": "r²SCAN+U (U = 1 eV on uranium)", "starting_structure": "a calculated one, made by putting other elements into a structure from the Materials Project or the Crystallography Open Database and relaxing it with the learned potential PET-OMat"}, "ground_state": {"method": "r²SCAN+U", "program": "dft", "energy_above_hull_meV_per_atom": 71}, "notes_on_the_results": {"notes": ["By their coarse meshes of k-points, the list's energies can be several meV off.", "The magnetic order is undecided, since the lowest states are too close to rank with confidence. One of them has opposed spins and no net moment, and the values are for another.", "This is the lowest state found from 13 collinear starts. The list's distances and energies, per Eu or U atom, are from rougher runs with fewer k-points, on the structure relaxed from parallel spins. With the two compared states relaxed and with the full k-points, the best other state lies 1.1 meV per Eu or U atom higher. The list leaves out further states, from +2.5 up.", "The electrons with a U may settle in several states, and this is the lowest that a search found in this cell. A run that starts from free atoms' orbitals, with high parallel spins, ends instead in another metallic state. That lies 7 meV per atom above the lowest state that a search of the orbitals finds, with both on a starting guess that a learned potential had relaxed and DFT hadn't.", "The ground state's Fermi level lies less than 0.1 eV below a gap of about 1.9 eV, with 1 hole between them for every 11 atoms. It is a half-metal, with its gap in the minority spin.", "The crystal comes out as a metal with its U, which suits insulators: a U favours moments, and an order of charges or orbitals that would open a gap can be missed."]}}